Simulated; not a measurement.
{"formula": "Ti6O", "space_group": "P-31m", "property": "surface energy and work function", "of": {"face": "(1 0 -1 0)", "termination": "2 Ti, with Ti2O at 1.46 Å beneath it as cut"}, "method": {"name": "r²SCAN on a slab", "program": "dft", "known_error": "In our r²SCAN tests, work functions were 0.2 eV too low on average and up to 0.7 (37 faces of 16 crystals), and five elements' mean surface energies within 21% of measurement; compounds' are untested."}, "notes": ["The surface stress is rough: in our test on one face of a metal, it went from 0.8 to 1.9 N/m with the mesh and the thickness.", "The cut breaks 49.8 Ti–Ti (2.85 to 3.01 Å) bonds per nm², for the two new faces together.", "The slab is bare and stoichiometric. A learned potential (PET-OMat) chose its cut and starting positions, from which r²SCAN relaxed it. A reconstruction may have been missed, and no other thickness was tried.", "The remaining notes are on the crystal's structure and ground state.", "A real form can lie above another if it is made at high pressure or temperature. DFT can also misrank two forms, as r²SCAN puts rutile above anatase, and hcp Co above bcc."], "values": {"surface_energy_J_per_m2": 2.13, "work_function_eV": 3.23, "tensile_surface_stress_averaged_over_directions_N_per_m": 2.7, "outer_atoms_move_out_from_slab_middle_A": {"Ti": -0.12}}, "structure": {"cell": {"a": 5.104, "c": 4.724}, "sites": [["Ti", "6k", 0.3305, 0, 0.2604], ["O", "1a", 0, 0, 0]], "relaxed_in": "r²SCAN", "starting_structure": "a calculated one from the Materials Project", "slab": {"atoms": 28, "thickness_A": 17.7, "surface_cell": {"a": 4.72, "b": 5.1, "gamma": 90.0}}}, "ground_state": {"method": "r²SCAN", "program": "dft", "energy_above_hull_meV_per_atom": 12, "magnetic_order": "none"}, "notes_on_the_results": {"notes": ["The remaining notes are on the crystal's structure and ground state.", "The crystal lies 12 meV per atom above another structure of this formula, a measured one (COD 1529015) in space group P-31c."]}, "run_times": {"this_property": ["The learned potential PET-OMat, first guess at the structure, which DFT may not use (7 atoms): 8 s on 4 vCPUs (AMD EPYC).", "The learned potential PET-OMat, screening and relaxations of candidate slabs, 3 runs (at most 112 atoms): from 34 s (1 face) to 3.6 min (13 faces) on 16 vCPUs (AMD EPYC), summing to 5.2 min.", "r²SCAN relaxation in a fixed cell, 4 runs (cell with vacuum): from 20 s (21 atoms, 64 k-points, 4 steps) to 68 s (42 atoms, 40 k-points, 6 steps) on 16 vCPUs (AMD EPYC), summing to 3.0 min.", "r²SCAN single point, 5 runs: from 27 s (21 atoms, 121 k-points, cell with vacuum) to 62 s (42 atoms, 77 k-points, cell with vacuum) on 16 vCPUs (AMD EPYC), summing to 3.5 min.", "r²SCAN single point, 3 runs (7 atoms): from 22 s (1,694 k-points) to 91 s (1,980 k-points) on 4 vCPUs (AMD EPYC), summing to 2.7 min.", "Together these used 3.3 vCPU-hours.", "These runs were for 4 cuts of its faces together."]}}